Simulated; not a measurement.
{"formula": "C5H6N2O4", "space_group": "P-1", "property": "band gap under pressure", "method": {"name": "r²SCAN+rVV10, from cells of slightly less and more volume with the shape and atoms relaxed, at 0 K", "program": "dft", "known_error": "In our tests of r²SCAN on nine mostly stiff crystals without moments, the gap's dE/d ln V was on average 1.0 eV from the measured one and its dE/dP 7 meV per GPa, though a soft crystal's error per GPa can be many times that."}, "notes": ["Its molecules, chains or layers are only weakly bound to one another, so the modulus, and any slope per GPa, is rough.", "The remaining notes are on the crystal's structure and ground state.", "In a crystal of molecules, the gap in r²SCAN+rVV10 was typically 35 to 45% narrower than by G₀W₀ in our tests."], "caution": "Some of these results are doubtful; see the notes after them.", "structure": {"cell": {"a": 3.505, "b": 9.761, "c": 10.253, "alpha": 117.59, "beta": 93.87, "gamma": 94.75}, "sites": [["C", "2i", -0.0181, 0.2541, 0.1658], ["C", "2i", 0.1078, 0.5069, 0.3213], ["C", "2i", 0.1543, 0.361, 0.3073], ["C", "2i", 0.2884, 0.177, 0.7443], ["C", "2i", 0.4371, 0.0296, 0.7382], ["H", "2i", 0.0478, 0.8711, 0.8915], ["H", "2i", 0.192, 0.4314, 0.8322], ["H", "2i", 0.1937, 0.6235, 0.4105], ["H", "2i", 0.1658, 0.9164, 0.5418], ["H", "2i", 0.314, 0.7042, 1.0025], ["H", "2i", 0.2967, 0.3333, 0.3868], ["O", "2i", 0.0713, 0.1618, 0.6363], ["O", "2i", 0.3277, 0.8992, 0.6145], ["O", "2i", 0.3584, 0.9658, 0.1593], ["O", "2i", 0.3993, 0.3023, 0.8616], ["N", "2i", 0.081, 0.5136, 0.8055], ["N", "2i", 0.1574, 0.6664, 0.8989]], "relaxed_in": "r²SCAN+rVV10", "starting_structure": "a measured one from the Crystallography Open Database"}, "values": {"gap_slope_with_pressure_meV_per_GPa": -38.7, "gap_slope_with_log_volume_eV": 0.6, "least_direct_gap_slope_with_log_volume_eV": 0.72, "hydrostatic_bulk_modulus_GPa": 15.4}, "ground_state": {"method": "r²SCAN+rVV10", "program": "dft", "energy_above_hull_meV_per_atom": 210, "band_gap_eV": 3.54, "magnetic_order": "none"}, "notes_on_the_results": {"notes": ["With 2% less and more volume (steps of 0.02 in ln V), and the shape and atoms relaxed, the pressure changes by +0.33 and −0.28 GPa, which is a bulk modulus of 15.4 GPa. Each 1% of volume changes a by 0.49%, b by 0.18% and c by 0.40%, and the angles too.", "The r²SCAN+rVV10 gap changes by −12 meV when squeezed and by +12 meV when stretched, so dE/d ln V is 0.60 eV and dE/dP is −38.7 meV per GPa.", "The least direct gap changes by −14 meV when squeezed and by +15 meV when stretched, so its dE/d ln V is 0.72 eV and its dE/dP is −46.8 meV per GPa.", "A slope of under 1 eV in the volume is within the method's error, so even its sign is unsure.", "The remaining notes are on the crystal's structure and ground state.", "Its volume ends 8% smaller and its cell's a ends 6% shorter than in the measured structure from which it began. The calculation leaves out thermal and zero-point expansion.", "Another structure of this formula, a measured one (COD 2014996) in space group Pnma, made of separate C₅H₆O₄N₂ molecules, lies 47 meV per atom below the crystal."]}, "run_times": {"this_property": ["r²SCAN+rVV10 relaxation in a fixed cell, 11 runs (34 atoms, 144 k-points): from 12 s (1 step) to 80 s (8 steps) on 16 vCPUs, summing to 7.7 min.", "r²SCAN+rVV10 single point with band energies, 3 runs (34 atoms): from 15 s (48 k-points, bands at 63 k-points) to 19 s (40 k-points, bands at 86 k-points) on 16 vCPUs (Intel Xeon), summing to 49 s.", "Together these used 2.3 vCPU-hours."]}}